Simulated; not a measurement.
{"material": "amorphous SiO₂/largely crystalline HfO₂ with an oxide layer of 75% Ti and 25% Pr", "family": "dipole layers between amorphous silica and largely crystalline hafnia", "design": {"dopant": "Ti", "codopant": "Pr", "share": 25}, "added_cations_1e14_per_cm2": {"Pr": 1.81, "Ti": 5.44}, "method": "Learned potentials made this structure. NEP89 quenched the two films, and PET-MAD relaxed them, and then, with every mass set to 25 u, melted the middle of the stack at 5000 K, held it at 3200 K for 4.5 ps, cooled it to 1400 K in 9 ps and then to 100 K, and relaxed it. r²SCAN in our DFT code at 500 eV (PAW, Γ point, dipole correction) then relaxed it for up to 12 steps, towards 0.12 eV/Å. Atoms tagged 0 stayed where the potentials put them, and those tagged 2 moved as one body. The undoped stacks' and crystalline oxides' values were calculated beforehand in our DFT code, with the same PAW files. A threshold shift is the vacuum step of a blank, which is the same stack with a layer of HfO₂, less this stack's. The learned potential is poor for open 4f shells, so it melted La in place of Pr, and only the DFT relaxation tells the two apart. There Pr is trivalent, with its 4f electrons held in the core, so their levels are left out of the gap.", "check_against_measurements": "This method missed its check: for six elements, differences between mean shifts were 0.32 V off, where 0.25 was allowed and predicting no change gives 0.44. That supports a large change's direction, and not its size. The other quantities are unchecked. No measured shift was compared for Pr. Measured with Ti alone, in other stacks: about +0.25 V for 1 nm of its oxide (Maeng et al., Applied Physics Letters 96, 082905, 2010).", "limits": "There is no silicon channel, gate metal or fixed charge, and the layer was put at the interface by hand. The potentials have no explicit long-range electrostatics. PET-MAD's energies favour large dipoles more than r²SCAN's do, so it probably exaggerates differences between layers. The slab's free faces can set its gap. The melt's height is fixed by an assumed volume for each oxide, which the added thickness mostly repeats.", "note": "This is one small glass. Its step scatters from glass to glass by 0.6 to 1.2 V, depending on the layer, so only the mean of many is a prediction. A state's shares are as our DFT code divides it among the atoms, and another division would give other shares.", "caution": "Some of these results are doubtful; see the notes after them.", "zero_of_the_shifts": "The blank only adds HfO₂ to HfO₂, which should shift nothing, yet its vacuum step lies 0.26 ± 0.05 V from that of the stack with no layer, for an unknown cause. So the zero of these shifts is unsure by about that much, and those from the blank were mostly more negative than the measured ones. This layer's mean shift is negative from the blank and positive from the stack with no layer, so the calculation doesn't show which way it moves a threshold.", "threshold_shift_of_all_cells_V": {"mean": -0.144, "standard_error": 0.068, "cells": 127, "mean_from_the_stack_with_no_layer": 0.122}, "r2SCAN": {"vacuum_step_hafnia_less_silica_eV": -1.458, "slab_gap_eV": 3.337, "highest_filled_state_shares": {"Si": 0.03, "O": 0.95, "Hf": 0.0, "Ti": 0.0, "Pr": 0.01}, "lowest_empty_state_shares": {"Si": 0.0, "O": 0.21, "Hf": 0.04, "Ti": 0.75, "Pr": 0.0}, "threshold_shift_V": 0.606, "largest_force_left_eV_per_angstrom": 1.06, "dopants": {"Pr": {"effective_coordination_number": 5.09, "oxygen_bond_angstrom": 2.434, "share_of_its_oxygens_on_Si": 0.45, "share_of_its_oxygens_on_Hf": 0.55}, "Ti": {"effective_coordination_number": 4.35, "oxygen_bond_angstrom": 1.871, "share_of_its_oxygens_on_Si": 0.28, "share_of_its_oxygens_on_Hf": 0.72}}, "Si_O_Si_bridges": 41, "oxygens_on_one_Si": 14, "O_O_bonds": 0}, "structure_from_the_learned_potentials": {"cell_angstrom": [10.5, 10.5, 29.0], "elements": "Si O Si O O O O O O Si O O O O Si Si O Si O Si O O O O Si O Si Si O O Si O O Si Si Si O O O Si O Si O O O Si Si Si Si O O O O O O O O O O O Si Si O O Si O O Si O O O O O O O Hf Hf O O Hf O O O Hf O O Hf O Hf O O Hf O Hf O O Hf Hf O O Hf O O Hf O O O O Hf Hf Hf O O O O O Hf O Hf O O O O O O O O Hf Hf O O O Hf Hf Hf O O O O O O Hf Hf O O O O O O Ti Ti O O O Ti O Pr Ti Pr O O O Ti O Ti O O", "tags": "00010100001101010001111001111001111101100101001000011001000111011110001111212111112121212121211111221211212122221112212222211211122122121222122211111111111111111111111", "positions_angstrom": [[9.522, 5.212, 6.378], [1.116, 10.161, 7.589], [8.882, 2.516, 6.371], [2.464, 7.137, 16.059], [2.77, 6.05, 5.546], [6.694, 5.68, 11.608], [8.828, 3.955, 5.594], [6.67, 3.954, 8.944], [2.35, 8.626, 5.664], [1.227, 9.735, 5.999], [0.392, 7.874, 12.474], [9.127, 5.602, 12.411], [7.623, 1.512, 6.104], [4.452, 8.542, 9.816], [9.323, 7.994, 6.318], [3.403, 4.446, 9.124], [2.025, 3.406, 5.283], [4.542, 7.228, 8.829], [2.175, 1.933, 7.334], [2.343, 1.649, 16.512], [8.515, 1.163, 10.342], [0.189, 1.23, 9.139], [3.498, 1.87, 15.389], [5.944, 7.46, 8.01], [6.15, 8.318, 6.63], [4.152, 0.052, 11.686], [10.293, 8.085, 13.903], [9.798, 7.812, 9.436], [2.792, 0.31, 9.483], [8.635, 5.38, 7.746], [1.447, 2.0, 5.877], [8.523, 7.077, 10.159], [6.226, 2.178, 10.933], [7.326, 9.413, 13.367], [8.23, 5.762, 11.07], [2.145, 4.449, 11.742], [1.71, 0.561, 5.156], [4.283, 3.124, 9.44], [7.181, 0.204, 12.398], [3.375, 7.465, 6.114], [9.518, 6.581, 5.536], [7.619, 1.544, 11.583], [7.717, 8.217, 6.21], [4.293, 5.781, 9.487], [3.365, 7.484, 7.739], [2.111, 4.739, 6.26], [1.46, 7.411, 11.369], [8.258, 4.146, 8.721], [6.875, 0.624, 7.27], [3.033, 4.495, 7.555], [9.944, 7.774, 7.824], [4.618, 6.251, 14.234], [8.361, 2.636, 12.488], [5.924, 9.937, 6.723], [8.842, 2.826, 7.969], [9.716, 9.374, 9.848], [4.935, 7.755, 5.659], [0.576, 4.932, 6.758], [10.242, 9.147, 5.63], [2.328, 8.728, 11.148], [9.304, 0.314, 9.242], [5.807, 2.661, 9.398], [5.98, 1.523, 8.263], [0.63, 7.094, 10.011], [3.482, 9.684, 10.53], [8.782, 4.47, 10.203], [10.083, 9.775, 17.131], [1.67, 0.915, 8.486], [10.326, 1.927, 6.0], [8.086, 10.448, 8.116], [2.121, 4.297, 10.092], [2.204, 6.088, 11.916], [6.746, 5.273, 18.883], [4.7, 8.725, 19.52], [1.402, 4.8, 23.84], [3.815, 10.32, 18.63], [8.407, 6.245, 22.309], [7.247, 5.818, 14.584], [3.247, 6.016, 18.396], [8.8, 10.453, 18.687], [3.254, 2.013, 17.89], [1.445, 3.848, 19.265], [6.65, 2.41, 21.834], [10.343, 2.723, 19.782], [1.395, 2.357, 23.777], [8.407, 6.742, 20.164], [3.15, 3.652, 23.416], [1.485, 6.631, 20.233], [6.652, 3.659, 23.42], [1.461, 1.387, 20.197], [4.905, 10.051, 23.836], [1.276, 8.694, 16.833], [10.148, 7.652, 21.818], [3.081, 2.694, 19.807], [8.304, 1.328, 20.133], [2.385, 8.713, 18.644], [5.33, 2.294, 16.484], [6.465, 9.089, 16.717], [6.655, 10.379, 22.023], [8.408, 10.057, 23.834], [7.072, 3.264, 19.609], [3.155, 5.123, 22.024], [4.895, 3.656, 19.499], [6.546, 7.344, 19.585], [10.151, 10.378, 22.012], [9.322, 3.983, 14.78], [3.15, 2.402, 21.828], [1.098, 2.671, 16.372], [4.905, 0.994, 22.314], [10.155, 8.906, 23.402], [1.402, 0.991, 22.301], [10.143, 2.406, 21.822], [9.518, 4.628, 17.14], [4.705, 4.291, 16.784], [7.275, 9.014, 18.729], [8.403, 2.364, 23.786], [4.905, 6.242, 22.313], [10.054, 9.294, 19.64], [3.156, 8.905, 23.406], [6.665, 7.658, 21.827], [3.158, 7.651, 21.824], [3.157, 10.375, 22.016], [4.899, 4.803, 23.844], [2.246, 0.045, 16.878], [5.592, 7.055, 17.465], [1.404, 7.609, 23.772], [4.414, 1.042, 20.082], [9.133, 2.697, 16.459], [8.721, 6.066, 15.872], [8.414, 7.614, 23.784], [6.654, 5.13, 22.03], [7.179, 2.766, 17.604], [8.402, 0.998, 22.308], [1.404, 6.237, 22.305], [10.21, 7.414, 19.658], [4.898, 2.36, 23.79], [8.102, 7.901, 16.307], [4.91, 7.61, 23.782], [8.404, 4.808, 23.841], [10.153, 5.124, 22.02], [4.839, 6.352, 20.226], [6.66, 8.907, 23.412], [10.15, 3.654, 23.412], [1.406, 10.051, 23.827], [5.233, 0.258, 17.313], [6.5, 8.127, 12.922], [0.219, 7.097, 17.688], [6.046, 2.297, 14.768], [0.78, 3.82, 12.402], [3.222, 7.383, 19.73], [6.171, 6.362, 13.286], [0.49, 9.129, 14.925], [7.858, 0.224, 16.906], [8.916, 8.995, 13.654], [4.964, 5.176, 18.334], [7.035, 9.91, 14.866], [4.459, 1.845, 13.049], [9.564, 3.93, 12.997], [1.432, 5.042, 17.13], [4.778, 8.645, 15.615], [9.824, 1.777, 18.116], [10.168, 6.7, 14.732], [4.296, 7.008, 15.877], [8.808, 3.973, 19.966], [9.079, 10.076, 15.555], [9.471, 1.216, 15.096], [3.401, 3.69, 12.37]]}, "structure_after_r2SCAN": {"cell_angstrom": [10.5, 10.5, 29.0], "elements": "Si O Si O O O O O O Si O O O O Si Si O Si O Si O O O O Si O Si Si O O Si O O Si Si Si O O O Si O Si O O O Si Si Si Si O O O O O O O O O O O Si Si O O Si O O Si O O O O O O O Hf Hf O O Hf O O O Hf O O Hf O Hf O O Hf O Hf O O Hf Hf O O Hf O O Hf O O O O Hf Hf Hf O O O O O Hf O Hf O O O O O O O O Hf Hf O O O Hf Hf Hf O O O O O O Hf Hf O O O O O O Ti Ti O O O Ti O Pr Ti Pr O O O Ti O Ti O O", "tags": "00010100001101010001111001111001111101100101001000011001000111011110001111212111112121212121211111221211212122221112212222211211122122121222122211111111111111111111111", "positions_angstrom": [[9.522, 5.212, 6.378], [1.116, 10.161, 7.589], [8.882, 2.516, 6.371], [2.107, 7.57, 15.885], [2.77, 6.05, 5.546], [6.614, 5.806, 11.487], [8.828, 3.955, 5.594], [6.67, 3.954, 8.944], [2.35, 8.626, 5.664], [1.227, 9.735, 5.999], [0.351, 8.008, 12.476], [9.075, 5.736, 12.353], [7.623, 1.512, 6.104], [4.442, 8.558, 9.822], [9.323, 7.994, 6.318], [3.365, 4.47, 9.133], [2.025, 3.406, 5.283], [4.542, 7.228, 8.829], [2.175, 1.933, 7.334], [2.255, 2.025, 16.221], [8.503, 1.238, 10.287], [0.191, 1.258, 9.119], [3.537, 2.067, 15.179], [5.944, 7.46, 8.01], [6.15, 8.318, 6.63], [4.169, 0.197, 11.672], [10.073, 8.266, 13.804], [9.822, 7.868, 9.434], [2.774, 0.292, 9.489], [8.635, 5.38, 7.746], [1.447, 2.0, 5.877], [8.524, 7.145, 10.11], [6.173, 2.292, 10.89], [7.11, 9.54, 13.189], [8.164, 5.849, 11.017], [2.136, 4.497, 11.784], [1.71, 0.561, 5.156], [4.232, 3.129, 9.39], [7.039, 0.396, 12.302], [3.375, 7.465, 6.114], [9.518, 6.581, 5.536], [7.586, 1.68, 11.48], [7.717, 8.217, 6.21], [4.28, 5.788, 9.496], [3.365, 7.484, 7.739], [2.111, 4.739, 6.26], [1.459, 7.488, 11.429], [8.258, 4.146, 8.721], [6.875, 0.624, 7.27], [3.033, 4.495, 7.555], [9.944, 7.774, 7.824], [4.296, 6.571, 14.072], [8.287, 2.775, 12.397], [5.924, 9.937, 6.723], [8.842, 2.826, 7.969], [9.721, 9.429, 9.852], [4.935, 7.755, 5.659], [0.576, 4.932, 6.758], [10.242, 9.147, 5.63], [2.406, 8.765, 11.282], [9.305, 0.35, 9.22], [5.757, 2.696, 9.344], [5.98, 1.523, 8.263], [0.667, 7.205, 10.038], [3.509, 9.731, 10.571], [8.753, 4.527, 10.201], [9.737, 10.197, 16.94], [1.67, 0.915, 8.486], [10.326, 1.927, 6.0], [8.086, 10.448, 8.116], [2.102, 4.344, 10.129], [2.159, 6.137, 11.974], [6.35, 5.733, 18.755], [4.364, 9.141, 19.356], [1.034, 5.279, 23.654], [3.495, 10.722, 18.49], [8.04, 6.724, 22.123], [6.902, 6.067, 14.331], [2.847, 6.454, 18.186], [8.443, 10.909, 18.45], [3.066, 2.359, 17.688], [1.048, 4.222, 18.952], [6.282, 2.888, 21.648], [9.898, 3.123, 19.505], [1.028, 2.836, 23.591], [8.042, 7.207, 19.998], [2.783, 4.132, 23.23], [1.115, 7.087, 20.053], [6.284, 4.138, 23.234], [1.065, 1.84, 19.995], [4.537, 10.53, 23.65], [0.945, 9.094, 16.71], [9.781, 8.131, 21.632], [2.68, 3.109, 19.597], [8.073, 1.763, 19.966], [2.041, 9.166, 18.488], [5.099, 2.649, 16.562], [6.128, 9.398, 16.51], [6.287, 10.858, 21.837], [8.04, 10.536, 23.648], [6.657, 3.834, 19.607], [2.787, 5.602, 21.838], [4.442, 4.157, 19.424], [6.188, 7.802, 19.422], [9.784, 10.858, 21.826], [8.967, 4.251, 14.628], [2.782, 2.881, 21.642], [1.232, 3.21, 15.986], [4.538, 1.473, 22.128], [9.787, 9.385, 23.216], [1.035, 1.47, 22.115], [9.776, 2.885, 21.636], [8.978, 4.912, 16.945], [4.427, 4.629, 16.692], [6.962, 9.422, 18.52], [8.036, 2.843, 23.6], [4.538, 6.721, 22.127], [9.707, 9.758, 19.412], [2.789, 9.384, 23.22], [6.298, 8.136, 21.641], [2.791, 8.13, 21.638], [2.789, 10.854, 21.83], [4.531, 5.282, 23.658], [1.962, 0.456, 16.61], [5.191, 7.478, 17.243], [1.037, 8.088, 23.586], [4.06, 1.488, 19.926], [8.345, 2.924, 16.114], [8.35, 6.325, 15.678], [8.047, 8.092, 23.598], [6.286, 5.609, 21.844], [6.697, 3.068, 17.748], [8.035, 1.477, 22.122], [1.036, 6.716, 22.119], [9.838, 7.88, 19.484], [4.53, 2.839, 23.604], [7.725, 8.153, 16.143], [4.542, 8.089, 23.596], [8.036, 5.287, 23.655], [9.786, 5.603, 21.834], [4.463, 6.804, 20.05], [6.292, 9.386, 23.226], [9.783, 4.132, 23.226], [1.038, 10.53, 23.641], [4.954, 0.545, 17.207], [6.212, 8.332, 12.682], [-0.144, 7.526, 17.54], [6.349, 2.744, 15.071], [0.759, 3.923, 12.46], [2.847, 7.797, 19.548], [5.834, 6.577, 13.057], [0.122, 9.432, 14.794], [7.513, 0.672, 16.652], [8.674, 9.078, 13.432], [4.564, 5.622, 18.177], [6.806, 10.121, 14.657], [4.673, 1.98, 13.053], [9.487, 4.066, 12.928], [0.971, 5.394, 16.874], [4.466, 9.05, 15.339], [9.376, 2.266, 17.753], [9.927, 6.914, 14.681], [3.935, 7.431, 15.66], [8.456, 4.435, 19.847], [8.831, 10.412, 15.33], [9.178, 1.55, 14.891], [3.412, 3.716, 12.369]]}, "notes_on_the_results": {"known_limit": "Where our DFT code holds a lanthanide's 4f shell in the core, it uses pslibrary's PAW files with an added f projector. That projector was set by agreement with VASP, so a repeat in VASP isn't wholly independent. "}, "run_times": ["melt and quench of 2 cells with the learned potential PET-MAD, 64 runs (167 atoms): 2,218 to 6,392 s each on 4 vCPUs (AMD EPYC, Intel Xeon).", "r²SCAN relaxation in our DFT code, 128 runs (167 atoms): 130 to 1,013 s each on 16 vCPUs (AMD EPYC, Intel Xeon).", "HSE06 single point in our DFT code, 4 runs (167 atoms): 500 to 757 s each on 16 vCPUs (AMD EPYC)."]}